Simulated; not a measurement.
{"material": "monolayer phosphorene on Cr(110)", "family": "contacts to monolayer semiconductors", "design": {"channel": "phosphorene", "contact": "Cr", "face": null}, "system": "monolayer phosphorene on Cr(110)", "channel": "phosphorene", "contact": "Cr", "contact_structure": "bcc", "contact_face": "(110)", "method": "One unstrained sheet on a slab of the contact, relaxed in r²SCAN+rVV10 by our DFT code, with 0.1 eV of Gaussian smearing, from a structure that the learned potential PET-MAD had chosen and relaxed. The free sheet's HSE06 band edges, with spin–orbit shifts from r²SCAN in VASP, are placed by the electrostatic potential at the sheet's innermost atoms. The values are the cells' weighted mean.", "check_against_measurements": {"summary": "Against published spectra of 18 monolayers on clean conductors (such as those of Bruix et al.), hole barriers were 0.20 eV off (root mean square, and 0.64 at worst), and the change from one channel to another 0.13 eV off, while three monolayer transistors' electron barriers (Xing et al. and Liu et al.) were 0.16 to 0.63 eV under the calculated ones. The change from one contact to another is much less sure: in those spectra it was 0.23 eV off, no better than predicting no change (0.20), and in devices, mostly of thicker flakes that were calculated as one sheet, it was 0.34 eV off against 0.42, a gain that rests on one laboratory's series, with only 5 of 14 large calculated changes measured at half their size or more. One more measured contact gave no result, as its relaxation didn't settle. A later comparison, with one spectrum each of MoSSe, WSSe, PtTe₂, phosphorene, arsenene and PbI₂ (such as that of Sakano et al.), was worse: their hole barriers were 0.38 eV off (0.73 for phosphorene), and a change of channel 0.41 eV, against 0.73 for predicting none. Beyond those, only the dichalcogenides of Mo and W, PtSe₂, InSe and GaSe were compared. The other properties, the metallic compounds and most of the other contacts weren't.", "properties": {"electron barrier": {"bar": "missed, with an error of 0.23 eV in a change of contact in spectra, against 0.20 for predicting no change, though it met the bar in devices and, over all the spectra, for a change of channel", "least_change_taken_as_resolved": "0.45 eV"}, "hole barrier": {"bar": "missed, with an error of 0.23 eV in a change of contact in spectra, against 0.20 for predicting no change, though it met the bar in devices and, over all the spectra, for a change of channel", "least_change_taken_as_resolved": "0.45 eV"}}, "failed": {"a barrier's change between two contacts, against spectra": "an error in a change of 0.23 eV, against a bar of 0.40 and 0.20 for predicting no change, though it beat that against devices"}}, "limits": "This is an ideal, clean and static contact to an undoped sheet, unlike a metal that is evaporated straight onto one. The free sheet's edges are moved rigidly, which leaves out the contact's screening of the gap and the mixing of their states. Barriers read from transistors can be far lower. Only pure Fe, Co and Ni have spin, and no charge density wave is looked for, though a contact's free top layer can relax into one. The sheet can shift one thin slab's work function by up to about 0.3 eV.", "caution": "Some of these results are doubtful; see the notes after them.", "definitions": "The electron barrier is the sheet's conduction edge less the Fermi level, and the hole barrier the Fermi level less its valence edge. The spacing is between the two facing planes of atoms. The work of separation parts the two without letting either relax.", "free_sheet": {"structure": "black phosphorus", "lattice_A": [3.287, 4.587], "ionisation_energy_eV": 5.432, "electron_affinity_eV": 3.915}, "values": {"electron_barrier_eV": 0.569, "hole_barrier_eV": 0.948, "work_function_of_slab_underside_eV": 4.997, "vacuum_level_change_on_adding_sheet_eV": -0.717, "rigid_work_of_separation_J_per_m2": 5.938, "spacing_between_outer_planes_A": 1.702}, "cells": [{"contact_thickness": "5 planes", "contact_strains": [0.0083, -0.005], "area_A2": 45.22, "weight": 0.5, "values": {"electron_barrier_eV": 0.56, "hole_barrier_eV": 0.957, "work_function_of_slab_underside_eV": 4.989, "vacuum_level_change_on_adding_sheet_eV": -0.72, "rigid_work_of_separation_J_per_m2": 5.965, "spacing_between_outer_planes_A": 1.702}, "largest_force_eV_per_A": 0.025, "structure_from_learned_potential": {"cell_A": [[3.287, 4.587, 0.0], [-6.573, 4.587, 0.0], [0.0, 0.0, 25.921]], "symbols": ["P", "P", "P", "P", "P", "P", "P", "P", "P", "P", "P", "P", "Cr", "Cr", "Cr", "Cr", "Cr", "Cr", "Cr", "Cr", "Cr", "Cr", "Cr", "Cr", "Cr", "Cr", "Cr", "Cr", "Cr", "Cr", "Cr", "Cr", "Cr", "Cr", "Cr", "Cr", "Cr", "Cr", "Cr", "Cr", "Cr", "Cr", "Cr", "Cr", "Cr", "Cr", "Cr", "Cr", "Cr", "Cr", "Cr", "Cr"], "positions_A": [[-6.442, 13.142, 18.838], [-4.828, 14.675, 18.913], [-4.854, 15.368, 16.73], [-6.654, 16.734, 16.731], [-3.386, 8.26, 18.921], [-1.772, 9.789, 18.836], [-1.799, 9.886, 16.628], [-3.331, 12.646, 16.51], [-3.325, 13.066, 18.722], [-1.598, 14.457, 18.714], [-1.604, 14.874, 16.507], [-3.137, 17.632, 16.629], [0.821, 4.585, 14.788], [1.636, 2.35, 15.131], [-2.467, 6.88, 14.683], [-1.642, 4.573, 15.085], [-0.823, 2.293, 14.772], [-0.002, 0.014, 15.083], [-4.11, 4.586, 14.726], [-3.28, 2.237, 15.133], [-1.643, 1.147, 12.918], [2.465, 3.44, 12.918], [-4.93, 3.44, 12.918], [-0.822, 5.733, 12.918], [0.0, 3.44, 12.918], [0.822, 1.147, 12.918], [-3.287, 5.733, 12.918], [-2.465, 3.44, 12.918], [-0.822, 2.293, 10.912], [0.0, 0.0, 10.912], [-4.108, 4.586, 10.912], [-3.287, 2.293, 10.912], [0.822, 4.586, 10.912], [1.643, 2.293, 10.912], [-2.465, 6.88, 10.912], [-1.643, 4.586, 10.912], [0.0, 3.44, 8.904], [0.822, 1.147, 8.904], [-3.287, 5.733, 8.904], [-2.465, 3.44, 8.904], [-1.643, 1.147, 8.904], [2.465, 3.44, 8.904], [-4.93, 3.44, 8.904], [-0.822, 5.733, 8.904], [0.822, 4.586, 7.0], [1.643, 2.293, 7.0], [-2.465, 6.88, 7.0], [-1.643, 4.586, 7.0], [-0.822, 2.293, 7.0], [0.0, 0.0, 7.0], [-4.108, 4.586, 7.0], [-3.287, 2.293, 7.0]]}, "structure_after_dft": {"cell_A": [[3.287, 4.587, 0.0], [-6.573, 4.587, 0.0], [0.0, 0.0, 25.921]], "symbols": ["P", "P", "P", "P", "P", "P", "P", "P", "P", "P", "P", "P", "Cr", "Cr", "Cr", "Cr", "Cr", "Cr", "Cr", "Cr", "Cr", "Cr", "Cr", "Cr", "Cr", "Cr", "Cr", "Cr", "Cr", "Cr", "Cr", "Cr", "Cr", "Cr", "Cr", "Cr", "Cr", "Cr", "Cr", "Cr", "Cr", "Cr", "Cr", "Cr", "Cr", "Cr", "Cr", "Cr", "Cr", "Cr", "Cr", "Cr"], "positions_A": [[-6.441, 13.16, 18.875], [-4.848, 14.69, 18.957], [-4.863, 15.371, 16.714], [-6.642, 16.734, 16.713], [-3.37, 8.243, 18.957], [-1.779, 9.775, 18.874], [-1.79, 9.871, 16.624], [-3.33, 12.626, 16.553], [-3.34, 13.085, 18.771], [-1.592, 14.434, 18.771], [-1.602, 14.894, 16.553], [-3.141, 17.649, 16.626], [0.822, 4.586, 14.847], [1.631, 2.345, 15.14], [-2.465, 6.88, 14.64], [-1.638, 4.572, 15.091], [-0.822, 2.293, 14.8], [-0.006, 0.014, 15.09], [-4.108, 4.586, 14.674], [-3.274, 2.241, 15.144], [-1.643, 1.147, 12.906], [2.465, 3.44, 12.906], [-4.93, 3.44, 12.906], [-0.822, 5.733, 12.906], [0.0, 3.44, 12.906], [0.822, 1.147, 12.906], [-3.287, 5.733, 12.906], [-2.465, 3.44, 12.906], [-0.822, 2.293, 10.918], [0.0, 0.0, 10.918], [-4.108, 4.586, 10.918], [-3.287, 2.293, 10.918], [0.822, 4.586, 10.918], [1.643, 2.293, 10.918], [-2.465, 6.88, 10.918], [-1.643, 4.586, 10.918], [0.0, 3.44, 8.909], [0.822, 1.147, 8.909], [-3.287, 5.733, 8.909], [-2.465, 3.44, 8.909], [-1.643, 1.147, 8.909], [2.465, 3.44, 8.909], [-4.93, 3.44, 8.909], [-0.822, 5.733, 8.909], [0.822, 4.586, 7.001], [1.643, 2.293, 7.001], [-2.465, 6.88, 7.001], [-1.643, 4.586, 7.001], [-0.822, 2.293, 7.001], [0.0, 0.0, 7.001], [-4.108, 4.586, 7.001], [-3.287, 2.293, 7.001]]}}, {"contact_thickness": "6 planes", "contact_strains": [0.0083, -0.005], "area_A2": 45.22, "weight": 0.5, "values": {"electron_barrier_eV": 0.577, "hole_barrier_eV": 0.94, "work_function_of_slab_underside_eV": 5.005, "vacuum_level_change_on_adding_sheet_eV": -0.715, "rigid_work_of_separation_J_per_m2": 5.912, "spacing_between_outer_planes_A": 1.703}, "largest_force_eV_per_A": 0.032, "structure_from_learned_potential": {"cell_A": [[3.287, 4.587, 0.0], [-6.573, 4.587, 0.0], [0.0, 0.0, 27.929]], "symbols": ["P", "P", "P", "P", "P", "P", "P", "P", "P", "P", "P", "P", "Cr", "Cr", "Cr", "Cr", "Cr", "Cr", "Cr", "Cr", "Cr", "Cr", "Cr", "Cr", "Cr", "Cr", "Cr", "Cr", "Cr", "Cr", "Cr", "Cr", "Cr", "Cr", "Cr", "Cr", "Cr", "Cr", "Cr", "Cr", "Cr", "Cr", "Cr", "Cr", "Cr", "Cr", "Cr", "Cr", "Cr", "Cr", "Cr", "Cr", "Cr", "Cr", "Cr", "Cr", "Cr", "Cr", "Cr", "Cr"], "positions_A": [[-6.441, 13.147, 20.847], [-4.826, 14.678, 20.919], [-4.853, 15.37, 18.738], [-6.652, 16.735, 18.74], [-3.385, 8.265, 20.929], [-1.772, 9.794, 20.843], [-1.798, 9.887, 18.636], [-3.33, 12.645, 18.517], [-3.324, 13.069, 20.729], [-1.598, 14.461, 20.72], [-1.604, 14.876, 18.513], [-3.137, 17.634, 18.637], [0.821, 4.585, 16.795], [1.637, 2.35, 17.138], [-2.467, 6.881, 16.69], [-1.642, 4.573, 17.093], [-0.822, 2.294, 16.779], [-0.001, 0.015, 17.09], [-4.109, 4.587, 16.732], [-3.28, 2.237, 17.142], [-1.643, 1.147, 14.926], [2.465, 3.44, 14.926], [-4.93, 3.44, 14.926], [-0.822, 5.733, 14.926], [0.0, 3.44, 14.926], [0.822, 1.147, 14.926], [-3.287, 5.733, 14.926], [-2.465, 3.44, 14.926], [-0.822, 2.293, 12.921], [0.0, 0.0, 12.921], [-4.108, 4.586, 12.921], [-3.287, 2.293, 12.921], [0.822, 4.586, 12.921], [1.643, 2.293, 12.921], [-2.465, 6.88, 12.921], [-1.643, 4.586, 12.921], [0.0, 3.44, 10.908], [0.822, 1.147, 10.908], [-3.287, 5.733, 10.908], [-2.465, 3.44, 10.908], [-1.643, 1.147, 10.908], [2.465, 3.44, 10.908], [-4.93, 3.44, 10.908], [-0.822, 5.733, 10.908], [0.822, 4.586, 8.903], [1.643, 2.293, 8.903], [-2.465, 6.88, 8.903], [-1.643, 4.586, 8.903], [-0.822, 2.293, 8.903], [0.0, 0.0, 8.903], [-4.108, 4.586, 8.903], [-3.287, 2.293, 8.903], [-1.643, 1.147, 7.0], [2.465, 3.44, 7.0], [-4.93, 3.44, 7.0], [-0.822, 5.733, 7.0], [0.0, 3.44, 7.0], [0.822, 1.147, 7.0], [-3.287, 5.733, 7.0], [-2.465, 3.44, 7.0]]}, "structure_after_dft": {"cell_A": [[3.287, 4.587, 0.0], [-6.573, 4.587, 0.0], [0.0, 0.0, 27.929]], "symbols": ["P", "P", "P", "P", "P", "P", "P", "P", "P", "P", "P", "P", "Cr", "Cr", "Cr", "Cr", "Cr", "Cr", "Cr", "Cr", "Cr", "Cr", "Cr", "Cr", "Cr", "Cr", "Cr", "Cr", "Cr", "Cr", "Cr", "Cr", "Cr", "Cr", "Cr", "Cr", "Cr", "Cr", "Cr", "Cr", "Cr", "Cr", "Cr", "Cr", "Cr", "Cr", "Cr", "Cr", "Cr", "Cr", "Cr", "Cr", "Cr", "Cr", "Cr", "Cr", "Cr", "Cr", "Cr", "Cr"], "positions_A": [[-6.444, 13.156, 20.876], [-4.85, 14.682, 20.964], [-4.864, 15.374, 18.718], [-6.64, 16.732, 18.716], [-3.368, 8.252, 20.965], [-1.775, 9.78, 20.875], [-1.791, 9.874, 18.624], [-3.332, 12.633, 18.552], [-3.338, 13.082, 20.77], [-1.593, 14.438, 20.77], [-1.6, 14.887, 18.552], [-3.14, 17.646, 18.625], [0.822, 4.586, 16.848], [1.632, 2.343, 17.131], [-2.465, 6.88, 16.647], [-1.639, 4.575, 17.09], [-0.822, 2.293, 16.808], [-0.005, 0.011, 17.089], [-4.108, 4.586, 16.68], [-3.276, 2.243, 17.135], [-1.643, 1.147, 14.904], [2.465, 3.44, 14.904], [-4.93, 3.44, 14.904], [-0.822, 5.733, 14.904], [0.0, 3.44, 14.904], [0.822, 1.147, 14.904], [-3.287, 5.733, 14.904], [-2.465, 3.44, 14.904], [-0.822, 2.293, 12.922], [0.0, 0.0, 12.922], [-4.108, 4.586, 12.922], [-3.287, 2.293, 12.922], [0.822, 4.586, 12.922], [1.643, 2.293, 12.922], [-2.465, 6.88, 12.922], [-1.643, 4.586, 12.922], [0.0, 3.44, 10.923], [0.822, 1.147, 10.923], [-3.287, 5.733, 10.923], [-2.465, 3.44, 10.923], [-1.643, 1.147, 10.923], [2.465, 3.44, 10.923], [-4.93, 3.44, 10.923], [-0.822, 5.733, 10.923], [0.822, 4.586, 8.918], [1.643, 2.293, 8.918], [-2.465, 6.88, 8.918], [-1.643, 4.586, 8.918], [-0.822, 2.293, 8.918], [0.0, 0.0, 8.918], [-4.108, 4.586, 8.918], [-3.287, 2.293, 8.918], [-1.643, 1.147, 7.01], [2.465, 3.44, 7.01], [-4.93, 3.44, 7.01], [-0.822, 5.733, 7.01], [0.0, 3.44, 7.01], [0.822, 1.147, 7.01], [-3.287, 5.733, 7.01], [-2.465, 3.44, 7.01]]}}], "notes_on_the_results": {"notes": ["a bond in the sheet has changed by over 10%, so the barriers only say where the free sheet's edges would lie"]}, "run_times": ["starting structure from the learned potential PET-MAD, 2 runs (52 to 60 atoms): 51 to 53 s each on 16 vCPUs (AMD EPYC).", "r²SCAN+rVV10 relaxation in our DFT code, 2 runs (52 to 60 atoms): 149 to 186 s each on 16 vCPUs (AMD EPYC).", "r²SCAN+rVV10 single point in our DFT code, 2 runs (52 to 60 atoms): 98 to 268 s each on 16 vCPUs (AMD EPYC).", "r²SCAN+rVV10 single points on the whole and its two parts in our DFT code, 2 runs (52 to 60 atoms): 152 to 207 s each on 16 vCPUs (AMD EPYC, Intel Xeon)."]}